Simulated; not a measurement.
{"formula": "ZrCl", "space_group": "P-3m1", "property": "band gap", "method": {"name": "HSE06, without phonons or spin–orbit coupling", "program": "dft", "known_error": "In our tests HSE06 left no gap in two magnets that are measured to have one of about 1 eV or more."}, "notes": ["The calculation keeps the crystal's symmetry, so it could miss a gap that needs orbitals or charges to order, or atoms to pair.", "The remaining notes are on the crystal's structure and ground state.", "Without a U, r²SCAN+rVV10 can turn an insulating oxide or halide with moments into a metal.", "r²SCAN+rVV10 can give a metal moments that are too large, or that the real one lacks, and can choose the wrong order."], "caution": "The crystal's structure or ground state is in some doubt; see the notes after the results.", "values": {"band_gap_eV": 0.0}, "structure": {"cell": {"a": 3.334, "c": 9.194}, "sites": [["Zr", "2d", "1/3", "2/3", 0.1363], ["Cl", "2d", "1/3", "2/3", 0.6683]], "relaxed_in": "r²SCAN+rVV10", "starting_structure": "a calculated one from the Materials Project"}, "ground_state": {"method": "r²SCAN+rVV10", "program": "dft", "energy_above_hull_meV_per_atom": 74, "band_gap_eV": 0.0, "magnetic_order": "ferromagnetic", "kind_of_order_is_decided_in_this_method": false}, "notes_on_the_results": {"notes": ["Neither spin has a gap at the Fermi level in HSE06.", "The remaining notes are on the crystal's structure and ground state.", "The crystal lies 74 meV per atom above another structure of this formula, one from the Materials Project in space group R-3m.", "The magnetic order is undecided, since the lowest states are too close to rank with confidence."]}, "run_times": {"this_property": ["HSE06 single point with band energies (4 atoms, 192 k-points, bands at 5 k-points, spin-polarised): 22 s on 16 vCPUs (AMD EPYC)."]}}